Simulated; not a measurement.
{"formula": "CaY", "space_group": "P4/nmm", "property": "relaxed structure and formation energy", "method": {"name": "r²SCAN", "program": "dft", "known_error": "On alloys and other crystals with few anions or none in our tests, it missed measured formation enthalpies by 0.05 eV per atom and volumes by 1.5% on average. Its competing phases and elements may have used any of our builds. Put on one zero, their energies agreed within 0.13 meV per atom in nine of ten, but about one magnetic run in fifty ended in another state."}, "notes": ["A learned potential took the relaxation's first steps, and DFT finished it. No distortion of lower symmetry was looked for, except any that an order of spins or orbitals brings, so the crystal may be unstable against one.", "The hull is built from a list of measured and predicted phases of these elements, in the same method. Most of those were relaxed by a learned potential and then loosely by DFT, which in a few left the potential's cell as it was.", "In our tests the cohesive energies of 22 transition metals missed by 0.4 eV per atom on average, and a compound carries its elements' errors in proportion.", "The states at the Fermi level are averaged over about 0.1 eV.", "The formation energy is relative to fcc Ca and hcp Y (ferromagnetic in r²SCAN, unlike the real metal; the moments lower that metal by about 40 meV per Y atom).", "r²SCAN can give a metal moments that are too large, or that the real one lacks, and can choose the wrong order."], "caution": "Some of these results are doubtful; see the notes after them.", "structure": {"origin_choice": 2, "cell": {"a": 3.815, "c": 10.426}, "sites": [["Ca", "2c", 0.25, 0.25, 0.1393], ["Y", "2c", 0.25, 0.25, 0.6052]], "relaxed_in": "r²SCAN", "before_relaxation": {"source": "a calculated one from the Alexandria database", "space_group": "P4/nmm", "origin_choice": 2, "cell": {"a": 3.725, "c": 10.549}, "sites": [["Ca", "2c", 0.25, 0.25, 0.1393], ["Y", "2c", 0.25, 0.25, 0.6075]]}}, "values": {"formation_energy_eV_per_atom": 0.068, "energy_above_hull_meV_per_atom": 68, "cohesive_energy_eV_per_atom": 3.03, "band_gap_eV": 0.0, "states_at_fermi_level_per_eV_per_atom": 0.94, "unenhanced_sommerfeld_coefficient_mJ_per_K2_per_mol_of_atoms": 2.22, "density_g_per_cm3": 2.82, "volume_Å3_per_atom": 37.95, "magnetic_order": "ferromagnetic", "kind_of_order_is_decided_in_this_method": false, "net_moment_μB_per_formula_unit": 0.44, "dimensions_of_bonding": 3, "is_polar": false, "nearest_neighbours_Å": {"Y–Y": 3.48, "Ca–Y": 3.79}, "neighbours": {"Ca": "4 Y at 3.79 Å and 8 Ca (4 at 3.82 and 4 at 3.96 Å) [cuboctahedron]", "Y": "8 Y (4 at 3.48 and 4 at 3.82 Å) and 4 Ca at 3.79 Å [cuboctahedron]"}, "lowest_mixture_of_other_formulas": [{"formula": "Ca", "share_of_atoms": 0.5}, {"formula": "Y", "share_of_atoms": 0.5}], "energy_above_that_mixture_meV_per_atom": 68}, "notes_on_the_results": {"notes": ["Another structure of this formula, one from Alexandria in space group R-3m, lies 23 meV per atom below the crystal. That structure has a formation energy of 0.045 eV per atom and 37.4 Å³ per atom, and is listed with 4 atoms in its primitive cell. On its own mesh of k-points, that structure's gap is zero in r²SCAN.", "The magnetic order is undecided, since the lowest states are too close to rank with confidence."]}, "run_times": {"relaxation_and_ground_state": ["The learned potential PET-MAD, first guess at the structure, which DFT may not use (4 atoms): 14 s on 4 vCPUs (Intel Xeon).", "r²SCAN single point, 9 runs: from 11 s (4 atoms, 300 k-points, light settings) to 67 s (4 atoms, 300 k-points, spin-polarised, light settings) on 4 vCPUs (Intel Xeon), summing to 4.7 min.", "r²SCAN single point, 2 runs (spin-polarised, light settings): 22 s (8 atoms, 144 k-points) and 30 s (16 atoms, 72 k-points) on 16 vCPUs (Intel Xeon).", "r²SCAN relaxation (4 atoms, 256 k-points, spin-polarised, 7 steps): 65 s on 4 vCPUs (Intel Xeon).", "r²SCAN relaxation, 4 runs (spin-polarised): from 16 s (4 atoms, 1,440 k-points, 5 steps) to 4.3 min (8 atoms, 784 k-points, 11 steps) on 16 vCPUs, summing to 6.5 min.", "r²SCAN single point with band energies (4 atoms, 1,568 k-points, bands at 149 k-points, spin-polarised): 20 s on 16 vCPUs (Intel Xeon).", "Together these used 2.4 vCPU-hours."]}}